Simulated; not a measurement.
{"material": "amorphous La₅₅Al₂₅Nb₂₀ oxide", "family": "optical oxide films and glasses", "design": {"base": "La", "second": "Nb", "second_percent": 20, "third": "Al", "third_percent": 25, "fourth": null, "fourth_percent": 0}, "nominal_atomic_percent": {"Al": 9.26, "La": 20.37, "Nb": 7.41, "O": 62.96}, "method": "One cell of this glass, which learned potentials quenched from the melt and DFT then relaxed. One cell's values scatter about the glass's. Springs kept the hot anions from pairing. So fast a quench leaves more disorder than a real glass has, and the composition may really crystallise or unmix. VASP then calculated the cells in r²SCAN+rVV10 at one k-point, without spin. A cell counts as relaxed if no force is over 0.15 eV/Å. A learned potential proposes how the ions follow a strain or a field, and directions in which it slides are pinned. That can leave one cell's modulus a fifth too high. The moduli are Voigt's averages, an upper bound. Neighbours are counted within 1.32 times the cation's usual distance to its three nearest anions, and their means are over the cations. The mean bond length averages each kind of bond's median. The formation energy is from the elements' crystals and molecules, whose runs had their own cutoff and k-meshes, with no correction. The electrons' responses are plain r²SCAN's. The spectrum is of independent electrons on a finer mesh, with the empty bands raised by HSE06's shift. Tauc's line is fitted where α is 30,000 to 200,000 per cm, and no gap is given where it ends well below the cells' lowest transitions. The index is at 633 nm, from ε∞ in a finite field, with that spectrum's dispersion.", "check_against_measurements": {"summary": "Against measurements on dense films and bulk glasses of oxides and oxynitrides, this method's mean error, and its root-mean-square error in a change, were: density 1% low and 5% (45 cases); Young's modulus 18% low and 21% (29 cases); index 1% high and 3% (34 cases); dielectric constant κ 3% low and 37% (76 cases); Tauc gap 13% low and 23% (31 cases, and 1 with no value). Over amorphous materials of all sorts, they were 1% high and 2% for 50 bond lengths, and 1% high and 13% for 53 coordination numbers. No formation energy or thermal conductivity was compared.", "properties": {"density": {"bar": "met", "least_change_taken_as_resolved": "12%"}, "Young's modulus": {"bar": "missed, with an error in a change of 21% (23% among films), against a bar of 11% and 64% for predicting no change", "least_change_taken_as_resolved": "26%"}, "refractive index": {"bar": "missed, with an error in a change of 4.1% among films, against a bar of 3.5% and 19% for predicting no change", "least_change_taken_as_resolved": "7%"}, "dielectric constant κ": {"bar": "missed, with an error in a change of 37% (45% among films), against a bar of 15% and 90% for predicting no change", "least_change_taken_as_resolved": "57%"}, "Tauc gap": {"bar": "missed, with an error in a change of 23%, against a bar of 9% and 39% for predicting no change", "least_change_taken_as_resolved": "26%"}, "mean bond length": {"bar": "missed, with an error in a change of 2.7% among films, against a bar of 2% and 22% for predicting no change", "least_change_taken_as_resolved": "4%"}, "mean coordination number": {"bar": "missed, with an error in a change of 13% (15% among films), against a bar of 10% and 69% for predicting no change", "least_change_taken_as_resolved": "17%"}}}, "known_limit": "In the comparison with measurements, five of nine films with much La or Zr had a calculated κ of 1.6 to 1.8 times the measured one, though two of LaLuO₃ had a third too little. So a rise in κ that comes from adding either may not be real.", "atoms_in_the_cell": {"Al": 9, "La": 20, "Nb": 7, "O": 61}, "density_g_per_cm3": 5.395, "youngs_modulus_gpa": 90.488, "mean_coordination": 6.056, "mean_bond_length_angstrom": 2.282, "formation_energy_ev_per_atom": -3.488, "static_dielectric_constant": 19.562, "refractive_index": 2.001, "tauc_gap_ev": 4.908, "bulk_modulus_gpa": 81.831, "shear_modulus_gpa": 34.388, "electronic_dielectric_constant": 3.879, "hse06_gap_between_levels_at_gamma_ev": 4.533, "failures": [], "structure_from_the_learned_potential": {"cubic_cell_side_angstrom": 11.273, "positions_angstrom": {"Al": [[0.217, 2.156, 3.87], [10.555, 10.59, 3.934], [0.425, 9.568, 11.013], [8.668, 7.666, 3.42], [1.532, 0.121, 1.948], [8.114, 2.685, 6.159], [6.824, 0.869, 10.221], [4.217, 11.15, 0.337], [8.165, 6.885, 7.514]], "La": [[6.886, 9.119, 1.302], [6.159, 4.765, 4.969], [1.616, 4.459, 1.956], [10.2, 5.12, 5.888], [4.086, 3.035, 10.083], [8.347, 9.657, 5.934], [5.1, 8.4, 9.087], [2.139, 10.695, 5.235], [9.506, 0.905, 0.757], [5.461, 0.9, 7.0], [3.408, 7.972, 1.255], [2.484, 3.154, 6.393], [7.73, 3.902, 9.172], [0.276, 7.669, 2.944], [9.148, 4.518, 2.379], [0.266, 8.562, 7.518], [2.714, 6.571, 5.364], [4.15, 2.11, 3.126], [10.534, 1.0, 7.312], [9.7, 6.629, 10.859]], "Nb": [[6.028, 5.088, 0.905], [2.36, 6.156, 9.025], [8.268, 9.605, 9.462], [2.559, 11.26, 8.851], [0.274, 3.29, 10.308], [5.336, 8.649, 4.648], [7.893, 1.401, 3.652]], "O": [[9.639, 7.51, 6.754], [0.88, 10.313, 3.223], [8.237, 0.946, 5.724], [6.176, 1.919, 4.089], [3.656, 1.156, 5.241], [1.819, 4.296, 10.699], [4.008, 10.31, 8.215], [9.48, 10.155, 8.038], [5.659, 0.835, 0.343], [5.106, 6.885, 5.339], [3.311, 1.633, 8.064], [9.652, 9.132, 3.656], [9.649, 6.331, 3.938], [2.322, 6.514, 2.89], [11.084, 5.718, 1.414], [7.964, 10.689, 11.075], [10.209, 4.34, 9.758], [10.173, 0.986, 3.425], [8.45, 6.151, 9.036], [9.37, 3.094, 7.265], [8.494, 3.39, 4.598], [4.429, 3.917, 1.28], [2.875, 7.413, 7.752], [1.093, 8.417, 0.864], [7.263, 8.123, 4.294], [3.7, 4.014, 4.555], [3.26, 11.08, 1.821], [8.359, 1.841, 10.255], [5.065, 8.936, 2.812], [3.453, 6.894, 10.334], [0.617, 1.834, 9.176], [5.72, 4.631, 10.286], [5.915, 1.982, 9.144], [6.837, 10.803, 8.889], [7.293, 8.262, 10.353], [7.92, 4.914, 0.339], [8.59, 7.533, 1.689], [0.668, 1.851, 5.531], [8.226, 2.335, 2.077], [5.543, 6.859, 0.965], [11.035, 2.803, 0.747], [1.51, 9.8, 9.662], [7.773, 11.018, 2.876], [1.589, 1.721, 2.776], [4.678, 9.508, 11.134], [1.319, 10.975, 7.402], [6.726, 4.886, 2.713], [3.063, 0.739, 10.572], [10.07, 9.085, 10.383], [10.674, 10.544, 5.657], [0.579, 6.691, 9.184], [7.291, 8.419, 7.798], [7.74, 5.57, 6.461], [3.506, 8.906, 5.028], [1.157, 5.106, 6.382], [0.948, 8.039, 5.334], [5.977, 10.079, 5.699], [3.15, 4.566, 8.346], [6.502, 3.021, 6.692], [0.386, 11.102, 0.646], [11.261, 3.855, 3.608]]}}, "structure_relaxed_by_dft": {"cubic_cell_side_angstrom": 11.267, "positions_angstrom": {"Al": [[0.206, 2.165, 3.877], [10.552, 10.584, 3.935], [0.42, 9.576, 11.011], [8.668, 7.659, 3.413], [1.536, 0.142, 1.951], [8.101, 2.673, 6.156], [6.828, 0.857, 10.213], [4.226, 11.162, 0.349], [8.158, 6.875, 7.522]], "La": [[6.889, 9.078, 1.316], [6.154, 4.753, 4.966], [1.609, 4.457, 1.956], [10.201, 5.109, 5.901], [4.104, 3.034, 10.076], [8.343, 9.635, 5.928], [5.085, 8.418, 9.077], [2.156, 10.715, 5.23], [9.481, 0.879, 0.773], [5.46, 0.892, 7.012], [3.405, 7.965, 1.243], [2.485, 3.146, 6.382], [7.751, 3.884, 9.181], [0.275, 7.676, 2.949], [9.15, 4.52, 2.383], [0.276, 8.562, 7.497], [2.722, 6.561, 5.348], [4.143, 2.127, 3.106], [10.521, 0.99, 7.313], [9.729, 6.632, 10.843]], "Nb": [[6.035, 5.076, 0.895], [2.357, 6.156, 9.005], [8.243, 9.592, 9.463], [2.529, 0.023, 8.857], [0.282, 3.253, 10.313], [5.325, 8.647, 4.637], [7.891, 1.404, 3.647]], "O": [[9.629, 7.504, 6.764], [0.882, 10.324, 3.225], [8.215, 0.931, 5.729], [6.167, 1.92, 4.049], [3.664, 1.167, 5.24], [1.822, 4.278, 10.697], [3.978, 10.324, 8.227], [9.464, 10.158, 8.046], [5.657, 0.871, 0.331], [5.11, 6.879, 5.334], [3.318, 1.647, 8.063], [9.641, 9.134, 3.641], [9.635, 6.327, 3.954], [2.317, 6.515, 2.882], [11.084, 5.714, 1.411], [7.928, 10.68, 11.068], [10.234, 4.32, 9.738], [10.169, 0.989, 3.436], [8.463, 6.137, 9.036], [9.363, 3.087, 7.26], [8.489, 3.367, 4.591], [4.437, 3.888, 1.269], [2.885, 7.412, 7.731], [1.099, 8.426, 0.864], [7.244, 8.133, 4.242], [3.696, 4.043, 4.561], [3.268, 11.116, 1.836], [8.388, 1.801, 10.227], [5.048, 8.944, 2.799], [3.448, 6.908, 10.319], [0.637, 1.793, 9.168], [5.72, 4.646, 10.271], [5.945, 1.994, 9.137], [6.793, 10.778, 8.899], [7.304, 8.229, 10.363], [7.924, 4.893, 0.34], [8.613, 7.507, 1.682], [0.654, 1.858, 5.542], [8.238, 2.341, 2.074], [5.542, 6.846, 0.975], [11.018, 2.789, 0.76], [1.487, 9.82, 9.65], [7.787, 11.019, 2.849], [1.585, 1.74, 2.79], [4.683, 9.518, 11.136], [1.326, 10.969, 7.374], [6.718, 4.88, 2.716], [3.062, 0.75, 10.584], [10.053, 9.098, 10.404], [10.654, 10.516, 5.659], [0.575, 6.712, 9.176], [7.277, 8.402, 7.805], [7.724, 5.562, 6.471], [3.492, 8.906, 5.002], [1.161, 5.108, 6.408], [0.936, 8.005, 5.307], [5.97, 10.062, 5.711], [3.155, 4.561, 8.341], [6.484, 3.013, 6.671], [0.381, 11.108, 0.655], [11.25, 3.871, 3.632]]}}, "run_times": ["melt and quench on the learned potential PET-MAD-S 1.6 (with VASP's single points, to correct its pressure), 6 runs (97 to 103 atoms): 8,057 to 10,759 s each on 4 vCPUs (AMD EPYC).", "r²SCAN+rVV10 relaxation in VASP, 6 runs (97 to 103 atoms): 531 to 1,052 s each on 16 vCPUs (AMD EPYC).", "r²SCAN response to a field in VASP, 4 runs (97 to 103 atoms): 2,350 to 5,128 s each on 16 vCPUs (AMD EPYC, Intel Xeon).", "r²SCAN+rVV10 force constants in VASP, 4 runs (97 to 103 atoms): 511 to 2,888 s each on 16 vCPUs (AMD EPYC, Intel Xeon).", "r²SCAN+rVV10 elastic constants in VASP, 6 runs (97 to 103 atoms): 1,731 to 3,404 s each on 16 vCPUs (AMD EPYC, Intel Xeon).", "HSE06 levels in VASP, 4 runs (97 to 103 atoms): 301 to 640 s each on 16 vCPUs (AMD EPYC, Intel Xeon).", "r²SCAN optical spectrum in VASP, 4 runs (97 to 103 atoms): 939 to 1,480 s each on 16 vCPUs (AMD EPYC, Intel Xeon)."]}